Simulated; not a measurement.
{"formula": "InSiTe3", "space_group": "C2/m", "property": "point defect", "of": {"defect": "Si vacancy"}, "method": {"name": "HSE06 supercell at one k-point, with the atoms held where r²SCAN+rVV10 left them after a search in PBEsol, and corrected for its size", "program": "VASP 6.6.1, with our DFT code for the band gap and the permittivities, and pydefect 0.10.1 for the correction"}, "notes": ["Charges from +2 to −2 were calculated, in a supercell of 50 atoms whose images lie 11.9 Å apart. There, at one mean-value k-point, away from Γ, VASP relaxed 17 defect structures with PBEsol, and then, with r²SCAN+rVV10, the best at each charge that the defect held. A relaxation stops, often at its first step in the second functional, once it is predicted to gain under 4 meV more in the first or 8 meV in the second, and that gain is counted. One that runs out of steps may have up to 50 meV left. The size correction (after Kumagai and Oba) uses a static permittivity of 8 to 20 by axis.", "The remaining notes are on the crystal's structure and ground state.", "Without spin–orbit coupling, a narrow gap in r²SCAN+rVV10 of a compound of Sb, Te, Hg or Tl can be too wide as well as too narrow.", "With spin–orbit coupling a gap in r²SCAN+rVV10 is usually too narrow, so it needn't be nearer the real one than the gap without."], "caution": "Some of these results are doubtful; see the notes after them.", "structure": {"cell": {"a": 7.067, "b": 12.245, "c": 7.675, "beta": 107.58}, "sites": [["In", "4g", 0, 0.1669, 0], ["Si", "4i", 0.4477, 0, 0.8418], ["Te", "4i", 0.2461, 0, 0.2591], ["Te", "8j", 0.2449, 0.1696, 0.7413]], "relaxed_in": "r²SCAN+rVV10", "starting_structure": "a calculated one from the Alexandria database"}, "values": {"host_band_gap_eV": 1.1, "stable_charges": [2, 0, -2], "further_charges_may_be_stable": true, "transition_levels": [{"charges": "+2/0", "above_valence_band_eV": 0.68, "below_conduction_band_eV": 0.42}, {"charges": "0/-2", "above_valence_band_eV": 1.04, "below_conduction_band_eV": 0.06}]}, "ground_state": {"method": "r²SCAN+rVV10", "program": "our DFT code", "energy_above_hull_meV_per_atom": 0, "magnetic_order": "none"}, "notes_on_the_results": {"notes": ["VASP then ran HSE06 on four of the defect's structures and on the perfect cell, with the atoms held. Those are the states that were stable in r²SCAN or might become so, and the hybrid hasn't tested any other charge. The valence-band top is the perfect cell's highest level, moved by r²SCAN's step from its k-point to the true top, and the gap of 1.1 eV is HSE06's by our DFT code. These values leave out spin–orbit coupling, which narrows the ground state's gap by 0.14 eV.", "As the Fermi level rises through the gap, the defect's charge goes from +2 to 0, then −2. (+2/0) lies 0.68 eV above the valence-band top and 0.42 eV below the conduction-band bottom. It takes more than one electron at once (negative U), and there the charge +1 lies 0.31 eV higher by a hydrogen-like estimate. (0/−2) lies 1.04 eV above the valence-band top and 0.06 eV below the conduction-band bottom. It takes more than one electron at once (negative U), and there the charge −1 lies 0.54 eV higher.", "Counting from the valence-band top, the study from r²SCAN+rVV10's energies, in the same gap, has (+2/0) at 0.64 eV; (0/−2) at 0.93 eV.", "At a charge of 0, its nearest Si (at first 2.31 Å away) moves about 0.35 Å inwards, and its 3 nearest Te (at first 2.51 Å away) move by up to 0.8 Å outwards and 0.7 Å inwards, and 5 atoms have between them formed 1 Si–Te bond of 2.53 Å and 2 Te–Te bonds of 3.18 to 3.20 Å. At a charge of −2, one Si atom nearby moves 1.1 Å, to lie between two empty sites, and then has 6 Te at 2.73 to 2.78 Å. At a charge of +2, one Te atom nearby moves 2.1 Å, into the empty site, and then has 1 Si at 2.59 Å and 2 Te at 2.77 to 2.83 Å.", "That near the conduction-band bottom, and at so high a charge, (0/−2) may not lie in the gap at all, given the error of the correction for the cell's size.", "At a charge of +2 it has in effect become Te on Si's site beside a vacancy of Te. No barrier to that change was calculated, so a plain vacancy may persist, with other levels. Only the nearest neighbours are listed, so longer bonds may be left out.", "The study in r²SCAN has these doubts, which the hybrid hasn't tested. Two or more of the vacancy's holes can bond the anions around it in many ways, and the search began from few of those. In our tests on cations' vacancies a wider one lowered some states by over 1 eV, and changed the stable charges of 25 of 38, mostly by adding a positive one low in the gap. So at the charges that hold that many holes the energy may be too high, and a stable charge or a level may be missing or wrong."], "on_the_method": {"known_error": "This sort of defect wasn't checked systematically, but donors' levels deeper than 0.1 eV were 0.3 eV from measured ones on average, and anion vacancies' 0.5 eV."}}, "run_times": {"this_property": ["Our DFT code, r²SCAN single point, 2 runs (10 atoms): 6 s (30 k-points) and 16 s (135 k-points) on 4 vCPUs (AMD EPYC).", "Our DFT code, r²SCAN single point with band energies (10 atoms, 80 k-points, bands at 131 k-points): 10 s on 16 vCPUs (AMD EPYC).", "Our DFT code, r²SCAN single point with band energies, 2 runs (10 atoms, 80 k-points): 12 s (bands at 35 k-points) and 12 s (bands at 30 k-points) on 4 vCPUs (AMD EPYC).", "Our DFT code, HSE06 single point with band energies (10 atoms, 48 k-points, bands at 5 k-points): 2.3 min on 16 vCPUs (AMD EPYC).", "Our DFT code, r²SCAN single point with band energies (10 atoms, 4×4×4 k-mesh, bands at 4 k-points): 12 s on 4 vCPUs (AMD EPYC).", "Our DFT code, r²SCAN DFPT Γ-point phonons, permittivity and Born charges with their ground state (10 atoms, 80 k-points, 7×7×7 k-mesh for the density and further k-points of its own for the field's response): 2.3 min on 16 vCPUs (AMD EPYC).", "pydefect, finite-size charge corrections, 19 runs: 2 to 3 s each on 4 vCPUs, summing to 40 s.", "Its runs, timed or not, include those on the perfect crystal, and the semilocal search for the defect's structures."]}}